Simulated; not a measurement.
{"formula": "CrAs", "space_group": "P6_3/mmc", "property": "plasma frequency and Fermi velocity", "method": {"name": "r²SCAN", "program": "The DFT code and BoltzTraP2 26.3.1", "known_error": "In our tests on 28 metals, its plasma frequencies missed the measured ones by 13% in the median and were mostly too high, most of all in the magnets Fe and FeSn, at 1.7 and 2.6 times the measured."}, "notes": ["BoltzTraP2 interpolated the bands from 2158 irreducible k-points. The sums over the Fermi surface are at 300 K, without spin–orbit coupling. The plasma frequency is Drude's, unscreened. All electrons are taken to have one mean free path λ, which isn't calculated. Correlations that make electrons heavier are left out.", "These are the figures of the magnetic order that is given, and can change much with that order.", "The remaining notes are on the crystal's structure and ground state.", "r²SCAN can give a metal moments that are too large, or that the real one lacks, and can choose the wrong order.", "r²SCAN's large moments on Cr made several metals' volumes over 5% too large in our tests."], "caution": "The crystal's structure or ground state is in some doubt; see the notes after the results.", "structure": {"cell": {"a": 3.759, "c": 5.46}, "sites": [["Cr", "2a", 0, 0, 0], ["As", "2c", "1/3", "2/3", 0.25]], "relaxed_in": "r²SCAN", "starting_structure": "a measured one from the Crystallography Open Database"}, "values": {"plasma_frequency_eV": 3.0, "rms_fermi_velocity_1e5_m_per_s": 4.33, "resistivity_times_mean_free_path_1e-16_ohm_m2": 31.5, "lowest_plasma_frequency_eV": 2.71, "highest_plasma_frequency_eV": 3.5, "resistivity_times_mean_free_path_along_best_axis_1e-16_ohm_m2": 22.6, "resistivity_times_mean_free_path_along_worst_axis_1e-16_ohm_m2": 39.2}, "ground_state": {"method": "r²SCAN", "program": "dft", "energy_above_hull_meV_per_atom": 0, "magnetic_order": "antiferromagnetic"}, "notes_on_the_results": {"notes": ["The plasma frequency is 2.71 eV in the ab plane and 3.50 along c, with a root mean square of 3.00.", "The resistivity times λ is 39.2 × 10⁻¹⁶ Ω m² in the ab plane and 22.6 along c, with a harmonic mean of 31.5.", "The remaining notes are on the crystal's structure and ground state.", "Its volume ends 7% larger than in the measured structure from which it began, which is beyond the usual error.", "The crystal's relaxation began in space group Pnma with 8 atoms in the primitive cell, and ended within 0.03 Å of the higher symmetry of space group P6_3/mmc."]}, "run_times": {"this_property": ["r²SCAN single point with band energies, 6 runs (4 atoms, 3,240 k-points, spin-polarised): from 29 s (bands at 320 k-points) to 68 s (bands at 1,079 k-points) on 16 vCPUs, summing to 4.8 min.", "BoltzTraP2, band interpolation and Boltzmann transport, 3 runs (4 atoms, 10 bands): from 15 s (320 irreducible k-points) to 37 s (2,158 irreducible k-points) on 4 vCPUs (AMD EPYC), summing to 69 s.", "Together these used 82 vCPU-minutes."]}}